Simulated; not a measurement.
{"formula": "Cu3Mn5Cl16", "space_group": "Cm", "property": "magnetic ground state among collinear orders", "method": {"name": "r²SCAN+U (U = 1.7 eV on Mn)", "program": "dft", "known_error": "On oxides and halides with a U in our tests, it told rightly whether a magnet has a net moment or is an antiferromagnet in 158 of 184, missed measured ordered moments by 0.3 μB on average, and gave an order to 10 of 11 that really have none. Its competing phases and elements may have used any of our builds. Put on one zero, their energies agreed within 0.13 meV per atom in nine of ten, but about one magnetic run in fifty ended in another state."}, "notes": ["The moments are spins alone, and a site's is that within a sphere whose radius is about 0.4 of its atom's shortest bond.", "A label such as Cu1 counts that element's sites, in the structure's order.", "r²SCAN binds monovalent Cu in halides too weakly against divalent Cu and the metal, by 0.3 to 0.5 eV for each Cu atom in our tests against measurement. So it makes the real CuCl, CuBr and CuI unstable, and halides with less Cu too stable."], "caution": "Some of these results are doubtful; see the notes after them.", "values": {"magnetic_order": "ferrimagnetic", "kind_of_order_is_decided_in_this_method": false, "net_moment_μB_per_formula_unit": 4.0, "magnetisation_T": 0.087, "site_moments_μB": {"Cu1": 0.59, "Cu2": -0.58, "Mn1": -4.45, "Mn2": -4.44, "Mn3": 4.42, "Mn4": 4.47, "Cl1": -0.14, "Cl2": 0.13, "Cl3": -0.18, "Cl5": -0.18, "Cl6": -0.18, "Cl7": 0.07, "Cl8": 0.13, "Cl9": 0.04, "Cl11": 0.08, "Cl12": -0.05}, "list_of_orders": [{"order": "spins opposed in none of the Cu2–Cu2 pairs at 3.51 Å, none of the Cu2–Mn1 pairs at 3.60 Å, none of the Mn1–Mn2 pairs at 3.64 Å, all of the Mn3–Mn4 pairs at 3.71 Å, all of the Cu2–Mn3 pairs at 4.49 Å, all of the Mn1–Mn3 pairs at 4.51 Å, all of the Mn2–Mn4 pairs at 4.61 Å and all of the Cu2–Mn3 pairs at 4.73 Å", "energy_meV_per_magnetic_atom": -18.2}, {"order": "spins opposed in none of the Cu2–Cu2 pairs at 3.51 Å, none of the Cu2–Mn1 pairs at 3.60 Å, all of the Mn1–Mn2 pairs at 3.64 Å, none of the Mn3–Mn4 pairs at 3.71 Å, all of the Cu2–Mn3 pairs at 4.49 Å, all of the Mn1–Mn3 pairs at 4.51 Å, all of the Mn2–Mn4 pairs at 4.61 Å and all of the Cu2–Mn3 pairs at 4.73 Å", "energy_meV_per_magnetic_atom": -17.9}, {"order": "the ground state's order (spins opposed in none of the Cu2–Cu2 pairs at 3.51 Å, none of the Cu2–Mn1 pairs at 3.60 Å, none of the Mn1–Mn2 pairs at 3.64 Å, none of the Mn3–Mn4 pairs at 3.71 Å, all of the Cu2–Mn3 pairs at 4.49 Å, all of the Mn1–Mn3 pairs at 4.51 Å, all of the Mn2–Mn4 pairs at 4.61 Å and all of the Cu2–Mn3 pairs at 4.73 Å)", "energy_meV_per_magnetic_atom": -17.8}, {"order": "spins opposed in all of the Cu2–Cu2 pairs at 3.51 Å, half of the Cu2–Mn1 pairs at 3.60 Å, none of the Mn1–Mn2 pairs at 3.64 Å, none of the Mn3–Mn4 pairs at 3.71 Å, half of the Cu2–Mn3 pairs at 4.49 Å, all of the Mn1–Mn3 pairs at 4.51 Å, all of the Mn2–Mn4 pairs at 4.61 Å and half of the Cu2–Mn3 pairs at 4.73 Å", "energy_meV_per_magnetic_atom": -11.1}, {"order": "Cu opposed to Mn (spins opposed in none of the Cu2–Cu2 pairs at 3.51 Å, all of the Cu2–Mn1 pairs at 3.60 Å, none of the Mn1–Mn2 pairs at 3.64 Å, none of the Mn3–Mn4 pairs at 3.71 Å, all of the Cu2–Mn3 pairs at 4.49 Å, none of the Mn1–Mn3 pairs at 4.51 Å, none of the Mn2–Mn4 pairs at 4.61 Å and all of the Cu2–Mn3 pairs at 4.73 Å)", "energy_meV_per_magnetic_atom": -11.0}, {"order": "parallel spins", "energy_meV_per_magnetic_atom": 0}]}, "structure": {"cell": {"a": 12.726, "b": 7.112, "c": 11.789, "beta": 92.13}, "sites": [["Cu", "2a", 0, 0, 0], ["Cu", "4b", 0.0836, 0.2522, 0.5001], ["Mn", "2a", 0.3375, 0, 0.4966], ["Mn", "2a", 0.4947, 0, 0.7614], ["Mn", "2a", 0.8399, 0, 0.2637], ["Mn", "4b", 0.2524, 0.2515, 0.9994], ["Cl", "2a", 0.0102, 0, 0.3876], ["Cl", "2a", 0.1526, 0, 0.1085], ["Cl", "2a", 0.1578, 0, 0.6027], ["Cl", "2a", 0.3284, 0, 0.8788], ["Cl", "2a", 0.5146, 0, 0.3891], ["Cl", "2a", 0.6546, 0, 0.6155], ["Cl", "2a", 0.6792, 0, 0.1254], ["Cl", "2a", 0.8496, 0, 0.8861], ["Cl", "4b", 0.0843, 0.2493, 0.8776], ["Cl", "4b", 0.2571, 0.2475, 0.3738], ["Cl", "4b", 0.4161, 0.2596, 0.1284], ["Cl", "4b", 0.417, 0.2398, 0.6289]], "relaxed_in": "r²SCAN+U (U = 1.7 eV on Mn)", "starting_structure": "a calculated one from the Alexandria database"}, "ground_state": {"method": "r²SCAN+U", "program": "dft", "energy_above_hull_meV_per_atom": 44}, "notes_on_the_results": {"notes": ["By their coarse meshes of k-points, the list's energies can be several meV off.", "The crystal's relaxation moved far from the starting structure.", "The magnetic order is undecided, since the lowest states are too close to rank with confidence. One of them has opposed spins and no net moment, and the values are for another. Spins are parallel out to 3.78 Å, and opposed in all of the Cu2–Mn3 pairs at 4.47 Å and in all of the Mn1–Mn3 pairs at 4.49 Å.", "This is the lowest state found from 61 collinear starts. The list's distances and energies, per Cu or Mn atom, are from rougher runs with fewer k-points, on the structure relaxed from parallel spins. With the two compared states relaxed and with the full k-points, this state lies 21 meV per Cu or Mn atom below parallel spins. The order that is lowest in the list ends 0.2 meV per Cu or Mn atom above this one. The list leaves out further states, from −17.4 up.", "The electrons with a U may settle in several states, and this is the lowest that a search found in this cell.", "The crystal has moments on Cu, which has no U, and in our tests on such compounds so narrow a gap in r²SCAN+U was typically a seventh of HSE06's."]}}